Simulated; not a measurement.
{"formula": "LiSbS2", "space_group": "C2/c", "property": "relaxed structure and formation energy", "method": {"name": "r²SCAN", "program": "dft", "known_error": "On compounds other than oxides and halides in our tests, it missed measured formation enthalpies by 0.06 eV per atom and volumes by 1.6% on average. Its competing phases and elements may have used any of our builds. Put on one zero, their energies agreed within 0.13 meV per atom in nine of ten, but about one magnetic run in fifty ended in another state."}, "notes": ["A learned potential took the relaxation's first steps, and DFT finished it. No distortion of lower symmetry was looked for, except any that an order of spins or orbitals brings, so the crystal may be unstable against one.", "The values with spin–orbit coupling rest on a further run, with no atom moved. All the others leave it out.", "The hull is built from a list of measured and predicted phases of these elements, in the same method. Most of those were relaxed by a learned potential and then loosely by DFT, which in a few left the potential's cell as it was.", "The formation energy is relative to bcc Li, rhombohedral Sb and orthorhombic S₈.", "A real form can lie above another if it is made at high pressure or temperature. DFT can also misrank two forms, as r²SCAN puts rutile above anatase, and hcp Co above bcc."], "caution": "Some of these results are doubtful; see the notes after them.", "values": {"formation_energy_eV_per_atom": -0.772, "energy_above_hull_meV_per_atom": 15, "cohesive_energy_eV_per_atom": 3.28, "band_gap_eV": 0.58, "gap_is_direct": false, "least_direct_gap_eV": 0.72, "density_g_per_cm3": 3.71, "volume_Å3_per_atom": 21.58, "magnetic_order": "none", "formation_energy_with_spin_orbit_eV_per_atom": -0.766, "band_gap_with_spin_orbit_eV": 0.59, "least_direct_gap_with_spin_orbit_eV": 0.62, "dimensions_of_bonding": 3, "is_polar": false, "nearest_neighbours_Å": {"Sb–S": 2.46, "Li–S": 2.69}, "neighbours": {"Li": "6 S (2 at 2.69, 2 at 2.76 and 2 at 2.90 Å) [LiS₆ octahedron, angles 80 to 101°]", "Sb": "6 S (2 at 2.46, 2 at 2.77 and 2 at 3.19 Å, the nearest two 98° apart)", "S": "3 Sb (1 at 2.46, 1 at 2.77 and 1 at 3.19 Å) and 3 Li (1 at 2.69, 1 at 2.76 and 1 at 2.90 Å)"}, "shortest_distances_of_other_pairs_Å": {"Sb–Sb": 3.78, "Li–Sb": 3.83, "Li–Li": 3.91}, "lowest_mixture_of_other_formulas": [{"formula": "Li3Sb11S18", "space_group": "P1", "share_of_atoms": 0.533, "formation_energy_eV_per_atom": -0.485, "structure_is_from": "the Materials Project"}, {"formula": "Li3SbS3", "space_group": "Pna2_1", "share_of_atoms": 0.467, "formation_energy_eV_per_atom": -1.103, "structure_is_from": "the Materials Project"}], "energy_above_that_mixture_meV_per_atom": 1}, "structure": {"cell": {"a": 7.962, "b": 7.979, "c": 6.721, "beta": 126.03}, "sites": [["Li", "4e", 0, 0.1262, 0.25], ["Sb", "4e", 0, 0.6441, 0.25], ["S", "8f", 0.2288, 0.1531, 0.7422]], "relaxed_in": "r²SCAN", "before_relaxation": {"source": "a calculated one from the Materials Project", "space_group": "C2/c", "cell": {"a": 7.851, "b": 7.908, "c": 6.705, "beta": 125.57}, "sites": [["Li", "4e", 0, 0.1302, 0.25], ["Sb", "4e", 0, 0.6441, 0.25], ["S", "8f", 0.2333, 0.1488, 0.7439]]}}, "notes_on_the_results": {"notes": ["With a gap as narrow as this crystal's, r²SCAN can put the wrong valley lowest, as it does in Ge.", "Through its 6 S, Li shares edges with 4 Li and 8 Sb, and corners with 4 Li (Li–S–Li 169°) and 2 Sb. Through its 6 S, Sb shares edges with 8 Li and 4 Sb, and corners with 2 Li and 4 Sb (Sb–S–Sb 173°).", "The crystal lies 15 meV per atom above another structure of this formula, one from our own calculations in space group Pnma. That structure has a formation energy of −0.787 eV per atom and 22.4 Å³ per atom, and is listed with 16 atoms in its primitive cell. On its own mesh of k-points, that structure's gap is 1.9 eV in r²SCAN.", "The relaxed crystal is itself among the listed phases, one from the Materials Project, and the Materials Project or the COD lists a sample in its space group.", "No moments survive from a start with parallel spins.", "The band gap is indirect, from the zone-boundary point k = (0, 1, 0) to a point near k = (0.95, 0, −0.41). The least direct gap lies at the zone-boundary point k = (0, 1, 0). Here k is in the reciprocal axes of the conventional cell.", "Without spin–orbit coupling, a narrow gap in r²SCAN of a compound of Sb, Te, Hg or Tl can be too wide as well as too narrow."]}, "run_times": {"relaxation_and_ground_state": ["r²SCAN single point, 2 runs (8 atoms): 8 s (75 k-points) and 9 s (60 k-points, spin-polarised) on 4 vCPUs (AMD EPYC).", "r²SCAN relaxation (8 atoms, 60 k-points, 9 steps): 14 s on 4 vCPUs (AMD EPYC).", "r²SCAN relaxation (8 atoms, 245 k-points, 8 steps): 15 s on 16 vCPUs (AMD EPYC).", "r²SCAN single point with band energies (8 atoms, 128 k-points, bands at 229 k-points): 10 s on 16 vCPUs (AMD EPYC).", "r²SCAN single point with band energies, 5 runs (8 atoms, 128 k-points): from 9 s to 12 s (both of those: bands at 15 k-points) on 4 vCPUs (AMD EPYC), summing to 53 s.", "r²SCAN+SOC single point with band energies (8 atoms, 75 k-points, bands at 11 k-points): 8 s on 16 vCPUs (AMD EPYC).", "Together these used 14 vCPU-minutes."]}}